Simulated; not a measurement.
{"formula": "Ag2CuPS4", "space_group": "I-4", "property": "vacancy", "of": {"defect": "Ag vacancy", "site": ["Ag", "2c", 0, 0.5, 0.25], "charge": 0}, "method": {"name": "r²SCAN supercell, relaxed in a fixed cell", "program": "dft", "known_error": "In 25 pure metals the vacancy's energy was 0.3 eV from the measured one on average and up to 1.1 eV off, and five vacancies other than O's in compounds with a gap were 0.2 to 1.1 eV too low; no alloy or metallic compound was checked, and of magnetic compounds only two oxides, whose O vacancies were 0.3 and 0.9 eV too high."}, "notes": ["It is in a supercell of 64 atoms that repeats every 11.3 Å.", "In the compound the chemical potential of Ag is at most its element's, and wherever it is lower, the vacancy costs less by as much.", "This functional tends to spread holes that may really be localised, with a distortion and a deep level, and no starting structure was made to localise a single one.", "Only the neutral defect was calculated, though in a crystal with a gap a charged one may cost less.", "An element's sites are numbered in the order in which the structure lists them.", "The remaining notes are on the crystal's structure and ground state.", "r²SCAN puts Cu's and Ag's filled d levels too high, so such a compound's gap is typically 0.6 to 1.1 eV too narrow, and can close."], "caution": "Some of these results are doubtful; see the notes after them.", "values": {"formation_energy_with_its_atom_put_in_its_element_eV": 0.44, "the_same_with_no_atom_moved_eV": 0.65, "element_as": "fcc Ag (space group Fm-3m)", "change_of_net_moment_muB": null}, "structure": {"cell": {"a": 5.645, "c": 10.004}, "sites": [["Ag", "2a", 0, 0, 0], ["Ag", "2c", 0, 0.5, 0.25], ["Cu", "2b", 0, 0, 0.5], ["P", "2d", 0, 0.5, 0.75], ["S", "8g", 0.1927, 0.27, 0.6307]], "relaxed_in": "r²SCAN", "starting_structure": "a calculated one from the Alexandria database"}, "ground_state": {"method": "r²SCAN", "program": "dft", "energy_above_hull_meV_per_atom": 7, "magnetic_order": "none"}, "notes_on_the_results": {"notes": ["Of the sites that DFT relaxed, the cheapest is Ag2.", "Relaxing moves the nearest atoms: 4 S by 0.10 Å inwards.", "It has no moment in this cell, where both spins share an odd number of electrons equally, though a lone vacancy would have at least one unpaired. The crystal's gap in r²SCAN is 1.51 eV, and the vacancy leaves 1.0 holes in the valence band or near it. Electrons or holes crowd the band of so small a cell, and an estimate of that, 0.09 eV, has been taken off the energy.", "A learned potential (PET-OMat) gave DFT its first guesses, and found no other low minimum by pushing the atoms around this vacancy. Also relaxed: Ag1, 0.04 eV higher (its largest move is S's 0.24 Å)."]}, "run_times": {"this_property": ["The learned potential PET-OMat, relaxations of a supercell with a vacancy (63 atoms, 2 defect positions): 59 s on 16 vCPUs (AMD EPYC).", "r²SCAN relaxation in a fixed cell, 3 runs (9 k-points): from 27 s to 58 s (both of those: 63 atoms, 4 steps) on 16 vCPUs (Intel Xeon), summing to 2.1 min.", "r²SCAN single point, 8 runs (63 atoms): from 20 s (9 k-points) to 72 s (9 k-points, spin-polarised) on 16 vCPUs (Intel Xeon), summing to 5.4 min.", "r²SCAN single point, 2 runs (8 atoms): 16 s (72 k-points) and 20 s (128 k-points) on 4 vCPUs (Intel Xeon).", "Together these used 2.3 vCPU-hours.", "Its runs, timed or not, include those on the perfect crystal, but not any shared ones behind its element's energy."]}}